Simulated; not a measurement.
{"material": "amorphous SiO₂/largely crystalline HfO₂ with an oxide layer of 50% Mg and 50% Zr", "family": "dipole layers between amorphous silica and largely crystalline hafnia", "design": {"dopant": "Zr", "codopant": "Mg", "share": 50}, "added_cations_1e14_per_cm2": {"Mg": 3.63, "Zr": 3.63}, "method": "Learned potentials made this structure. NEP89 quenched the two films, and PET-MAD relaxed them, and then, with every mass set to 25 u, melted the middle of the stack at 5000 K, held it at 3200 K for 4.5 ps, cooled it to 1400 K in 9 ps and then to 100 K, and relaxed it. r²SCAN at 500 eV (PAW, Γ point, dipole correction) then relaxed it for up to 12 steps, towards 0.12 eV/Å. Atoms tagged 0 stayed where the potentials put them, and those tagged 2 moved as one body. The undoped stacks' and crystalline oxides' values were calculated beforehand in the DFT code, with the same PAW files. A threshold shift is the vacuum step of a blank, which is the same stack with a layer of HfO₂, less this stack's.", "check_against_measurements": "This method missed its check: for six elements, differences between mean shifts were 0.32 V off, where 0.25 was allowed and predicting no change gives 0.44. That supports a large change's direction, and not its size. The other quantities are unchecked. No measured shift was compared for Zr.", "limits": "There is no silicon channel, gate metal or fixed charge, and the layer was put at the interface by hand. The potentials have no explicit long-range electrostatics. PET-MAD's energies favour large dipoles more than r²SCAN's do, so it probably exaggerates differences between layers. The slab's free faces can set its gap. The melt's height is fixed by an assumed volume for each oxide, which the added thickness mostly repeats.", "note": "This is one small glass. Its step scatters from glass to glass by 0.6 to 1.2 V, depending on the layer, so only the mean of many is a prediction. A state's shares are as the DFT code divides it among the atoms, and another division would give other shares.", "zero_of_the_shifts": "The blank only adds HfO₂ to HfO₂, which should shift nothing, yet its vacuum step lies 0.26 ± 0.05 V from that of the stack with no layer, for an unknown cause. So the zero of these shifts is unsure by about that much, and those from the blank were mostly more negative than the measured ones. This layer's mean shift is negative from the blank and positive from the stack with no layer, so the calculation doesn't show which way it moves a threshold.", "threshold_shift_of_all_cells_V": {"mean": -0.186, "standard_error": 0.068, "cells": 127, "mean_from_the_stack_with_no_layer": 0.075}, "r2SCAN": {"vacuum_step_hafnia_less_silica_eV": -3.042, "slab_gap_eV": 3.12, "highest_filled_state_shares": {"O": 0.95, "Si": 0.03, "Hf": 0.0, "Zr": 0.0, "Mg": 0.02}, "lowest_empty_state_shares": {"O": 0.4, "Si": 0.0, "Hf": 0.59, "Zr": 0.01, "Mg": 0.0}, "threshold_shift_V": 0.656, "largest_force_left_eV_per_angstrom": 0.087, "dopants": {"Mg": {"effective_coordination_number": 3.89, "oxygen_bond_angstrom": 2.025, "share_of_its_oxygens_on_Si": 0.54, "share_of_its_oxygens_on_Hf": 0.62}, "Zr": {"effective_coordination_number": 5.8, "oxygen_bond_angstrom": 2.105, "share_of_its_oxygens_on_Si": 0.38, "share_of_its_oxygens_on_Hf": 0.75}}, "Si_O_Si_bridges": 39, "oxygens_on_one_Si": 18, "O_O_bonds": 0}, "structure_from_the_learned_potentials": {"cell_angstrom": [10.5, 10.5, 29.0], "elements": "O Si Si Si O O O Si O O O Si Si O Si O Si Si Si O Si O O Si O O O Si Si O O O O O Si O O Si O O Si O O O O Si O O Si O O O O Si O Si O O O Si Si O O Si O O O O O O O O Hf O O Hf O O O O Hf O O Hf Hf O Hf O O O Hf O Hf O O O O O Hf O Hf O O O Hf O O Hf O O Hf Hf O O Hf O O O O Hf Hf O O O O Hf O Hf O O Hf O O O Hf O O O Hf O Hf O O Hf Zr O O O O O Zr Mg O Zr O Zr O O Mg Mg O Mg O O", "tags": "11100011111001000110111001011001110001011000001100101011000001110010000121212211121221122211111221212111221211112122221122111122221211222222112111111111111111111111", "positions_angstrom": [[0.57, 5.362, 12.548], [3.29, 3.493, 11.425], [6.382, 7.327, 9.419], [1.159, 3.825, 6.211], [6.919, 7.622, 6.227], [6.469, 1.469, 6.448], [10.024, 4.296, 10.201], [6.97, 6.176, 12.13], [9.023, 10.097, 14.089], [9.394, 0.479, 10.43], [5.246, 8.204, 10.146], [8.874, 3.632, 6.537], [10.361, 4.846, 8.712], [10.188, 0.009, 18.138], [3.841, 4.795, 6.015], [1.033, 4.197, 7.798], [7.846, 0.888, 7.126], [7.71, 0.824, 10.295], [4.785, 9.749, 10.167], [4.77, 3.497, 5.616], [4.508, 5.07, 13.83], [1.37, 0.13, 10.922], [5.179, 0.016, 17.128], [8.081, 8.376, 7.111], [1.217, 0.791, 8.448], [6.936, 7.728, 12.629], [1.856, 8.238, 7.629], [5.459, 0.749, 15.628], [0.311, 0.046, 9.688], [8.982, 2.022, 6.83], [10.392, 9.069, 9.08], [3.496, 4.508, 12.664], [6.091, 8.017, 15.768], [4.488, 4.071, 15.049], [2.26, 1.358, 7.345], [3.602, 4.779, 7.614], [3.718, 9.927, 8.838], [2.604, 0.422, 11.93], [2.317, 4.683, 5.423], [8.282, 5.237, 12.429], [0.467, 4.084, 11.524], [7.567, 8.204, 8.67], [1.594, 2.268, 6.196], [10.159, 4.002, 5.585], [4.715, 6.122, 5.693], [6.066, 3.047, 6.499], [1.857, 3.823, 10.784], [6.208, 0.02, 10.43], [0.318, 7.854, 8.104], [0.245, 6.421, 8.878], [3.845, 9.99, 11.466], [8.157, 9.908, 6.57], [3.206, 1.948, 11.903], [4.162, 3.597, 8.556], [10.219, 5.579, 15.997], [4.508, 7.474, 15.77], [7.372, 3.883, 5.975], [3.384, 2.216, 8.158], [7.768, 0.681, 8.711], [3.17, 9.232, 7.462], [5.41, 7.195, 6.703], [4.266, 3.784, 10.158], [6.883, 6.24, 10.503], [9.497, 10.104, 15.655], [5.585, 6.609, 8.218], [2.811, 0.039, 6.569], [10.374, 2.882, 12.44], [9.612, 7.793, 6.983], [8.996, 4.578, 7.859], [4.389, 8.449, 6.771], [5.712, 3.369, 8.071], [4.156, 6.543, 14.501], [4.279, 0.012, 23.149], [0.503, 9.449, 15.91], [5.752, 0.013, 21.764], [3.195, 0.039, 19.428], [2.987, 8.77, 23.521], [8.272, 7.012, 21.569], [1.945, 8.779, 19.849], [7.15, 5.262, 19.842], [0.558, 1.813, 17.689], [8.275, 3.512, 21.571], [6.067, 10.374, 14.444], [4.28, 3.513, 23.151], [6.864, 5.266, 22.055], [2.195, 10.47, 17.692], [0.577, 5.257, 17.972], [5.747, 7.014, 21.762], [0.18, 1.762, 23.572], [0.18, 8.764, 23.574], [2.376, 10.377, 15.408], [7.139, 8.721, 19.92], [8.655, 3.505, 19.512], [7.198, 1.797, 19.986], [1.914, 5.218, 19.817], [3.026, 0.014, 21.563], [5.427, 8.762, 23.577], [1.869, 6.963, 17.882], [9.532, 3.512, 23.152], [9.906, 3.488, 17.678], [1.613, 5.267, 22.05], [9.75, 1.854, 19.64], [4.47, 1.578, 19.492], [3.94, 1.243, 15.36], [1.617, 1.765, 22.048], [0.496, 7.016, 21.759], [7.203, 7.097, 18.022], [6.867, 1.763, 22.057], [1.931, 1.786, 19.721], [2.02, 3.65, 17.71], [6.156, 8.89, 18.036], [8.547, 7.064, 19.57], [5.752, 3.514, 21.764], [7.299, 5.204, 16.347], [1.616, 8.765, 22.047], [0.501, 0.014, 21.758], [0.178, 5.264, 23.574], [5.425, 5.264, 23.577], [8.938, 3.496, 14.43], [3.251, 3.53, 19.377], [9.529, 7.014, 23.151], [8.278, 0.007, 21.571], [7.286, 3.386, 18.043], [7.328, 0.054, 18.182], [1.444, 1.848, 15.779], [8.733, 0.08, 19.582], [3.024, 3.515, 21.567], [9.534, 0.011, 23.15], [8.238, 5.266, 23.525], [8.24, 1.765, 23.526], [8.499, 6.803, 16.347], [2.984, 5.269, 23.521], [9.741, 8.734, 19.776], [4.706, 3.435, 17.832], [6.865, 8.763, 22.054], [3.02, 7.023, 21.565], [0.499, 3.516, 21.759], [2.988, 1.766, 23.52], [4.276, 7.015, 23.15], [5.428, 1.763, 23.577], [3.285, 6.968, 19.3], [4.44, 5.333, 19.492], [8.238, 8.763, 23.527], [6.065, 1.746, 18.241], [6.007, 5.135, 18.022], [4.572, 6.769, 17.31], [2.113, 0.093, 13.455], [8.698, 7.08, 14.406], [6.449, 1.927, 16.131], [5.857, 5.322, 12.946], [7.364, 8.874, 14.176], [3.309, 3.011, 16.078], [4.448, 8.803, 19.155], [0.674, 8.764, 18.187], [7.493, 2.071, 11.226], [9.69, 5.341, 13.949], [8.402, 9.001, 16.255], [9.727, 5.283, 19.524], [8.003, 3.226, 16.127], [8.352, 3.21, 12.382], [9.494, 1.206, 16.058], [10.38, 2.061, 14.341], [9.837, 7.152, 17.877], [3.486, 8.733, 15.714]]}, "structure_after_r2SCAN": {"cell_angstrom": [10.5, 10.5, 29.0], "elements": "O Si Si Si O O O Si O O O Si Si O Si O Si Si Si O Si O O Si O O O Si Si O O O O O Si O O Si O O Si O O O O Si O O Si O O O O Si O Si O O O Si Si O O Si O O O O O O O O Hf O O Hf O O O O Hf O O Hf Hf O Hf O O O Hf O Hf O O O O O Hf O Hf O O O Hf O O Hf O O Hf Hf O O Hf O O O O Hf Hf O O O O Hf O Hf O O Hf O O O Hf O O O Hf O Hf O O Hf Zr O O O O O Zr Mg O Zr O Zr O O Mg Mg O Mg O O", "tags": "11100011111001000110111001011001110001011000001100101011000001110010000121212211121221122211111221212111221211112122221122111122221211222222112111111111111111111111", "positions_angstrom": [[0.743, 5.337, 12.43], [3.394, 3.486, 11.368], [6.389, 7.327, 9.393], [1.159, 3.825, 6.211], [6.919, 7.622, 6.227], [6.469, 1.469, 6.448], [10.075, 4.25, 10.19], [7.079, 6.169, 12.009], [9.195, 10.129, 13.884], [9.391, 0.464, 10.43], [5.262, 8.184, 10.16], [8.874, 3.632, 6.537], [10.361, 4.846, 8.712], [10.379, 0.087, 17.924], [3.841, 4.795, 6.015], [1.033, 4.197, 7.798], [7.846, 0.888, 7.126], [7.708, 0.806, 10.287], [4.794, 9.728, 10.15], [4.77, 3.497, 5.616], [4.645, 5.122, 13.719], [1.374, 0.11, 10.877], [5.355, 0.114, 16.868], [8.081, 8.376, 7.111], [1.217, 0.791, 8.448], [7.044, 7.727, 12.485], [1.856, 8.238, 7.629], [5.612, 0.844, 15.359], [0.301, 0.046, 9.661], [8.982, 2.022, 6.83], [10.392, 9.069, 9.08], [3.604, 4.438, 12.658], [6.234, 8.106, 15.546], [4.682, 4.242, 15.031], [2.26, 1.358, 7.345], [3.602, 4.779, 7.614], [3.718, 9.927, 8.838], [2.615, 0.43, 11.839], [2.317, 4.683, 5.423], [8.418, 5.279, 12.302], [0.631, 4.055, 11.416], [7.567, 8.204, 8.67], [1.594, 2.268, 6.196], [10.159, 4.002, 5.585], [4.715, 6.122, 5.693], [6.066, 3.047, 6.499], [2.009, 3.886, 10.652], [6.218, -0.002, 10.435], [0.318, 7.854, 8.104], [0.245, 6.421, 8.878], [3.854, 9.97, 11.455], [8.157, 9.908, 6.57], [3.227, 1.945, 11.815], [4.162, 3.597, 8.556], [10.389, 5.666, 15.799], [4.655, 7.55, 15.536], [7.372, 3.883, 5.975], [3.384, 2.216, 8.158], [7.768, 0.681, 8.711], [3.17, 9.232, 7.462], [5.41, 7.195, 6.703], [4.398, 3.783, 10.148], [6.939, 6.198, 10.404], [9.653, 10.16, 15.45], [5.585, 6.609, 8.218], [2.811, 0.039, 6.569], [10.587, 2.81, 12.279], [9.612, 7.793, 6.983], [8.996, 4.578, 7.859], [4.389, 8.449, 6.771], [5.712, 3.369, 8.071], [4.273, 6.637, 14.266], [4.518, 0.095, 22.889], [0.645, 9.483, 15.74], [5.99, 0.096, 21.504], [3.42, 0.099, 19.176], [3.225, 8.852, 23.261], [8.51, 7.094, 21.31], [2.172, 8.86, 19.609], [7.362, 5.329, 19.582], [0.745, 1.894, 17.515], [8.513, 3.595, 21.311], [6.222, 10.45, 14.195], [4.518, 3.596, 22.892], [7.102, 5.348, 21.795], [2.377, 10.541, 17.472], [0.765, 5.342, 17.725], [5.985, 7.096, 21.502], [0.419, 1.845, 23.312], [0.418, 8.847, 23.314], [2.529, 10.446, 15.256], [7.362, 8.824, 19.652], [8.845, 3.6, 19.238], [7.404, 1.896, 19.725], [2.136, 5.307, 19.581], [3.264, 0.096, 21.303], [5.666, 8.844, 23.317], [2.051, 7.05, 17.648], [9.77, 3.595, 22.892], [10.11, 3.575, 17.466], [1.851, 5.35, 21.79], [9.942, 1.94, 19.4], [4.688, 1.624, 19.262], [4.089, 1.324, 15.099], [1.855, 1.847, 21.788], [0.734, 7.099, 21.499], [7.358, 7.164, 17.782], [7.105, 1.846, 21.797], [2.141, 1.864, 19.479], [2.218, 3.745, 17.488], [6.372, 8.991, 17.738], [8.734, 7.144, 19.31], [5.99, 3.596, 21.505], [7.483, 5.297, 16.07], [1.854, 8.848, 21.787], [0.739, 0.097, 21.498], [0.416, 5.347, 23.314], [5.663, 5.347, 23.318], [9.161, 3.555, 14.227], [3.454, 3.618, 19.133], [9.768, 7.096, 22.891], [8.516, 0.09, 21.311], [7.476, 3.466, 17.76], [7.525, 0.154, 17.918], [1.626, 1.933, 15.62], [8.925, 0.154, 19.326], [3.262, 3.598, 21.308], [9.772, 0.093, 22.891], [8.476, 5.348, 23.265], [8.479, 1.848, 23.266], [8.672, 6.896, 16.12], [3.222, 5.352, 23.261], [9.952, 8.807, 19.551], [4.899, 3.489, 17.634], [7.103, 8.846, 21.795], [3.258, 7.105, 21.305], [0.737, 3.598, 21.499], [3.226, 1.849, 23.26], [4.515, 7.098, 22.89], [5.666, 1.846, 23.317], [3.498, 7.05, 19.028], [4.655, 5.422, 19.24], [8.476, 8.845, 23.268], [6.254, 1.831, 17.989], [6.174, 5.201, 17.73], [4.72, 6.812, 17.049], [2.089, 0.165, 13.364], [8.884, 7.197, 14.203], [6.601, 2.02, 15.862], [5.983, 5.309, 12.83], [7.516, 8.948, 13.939], [3.431, 3.081, 15.844], [4.668, 8.88, 18.868], [0.86, 8.839, 17.962], [7.51, 2.05, 11.231], [9.84, 5.415, 13.775], [8.526, 9.086, 16.057], [9.934, 5.377, 19.285], [8.12, 3.313, 15.832], [8.56, 3.237, 12.151], [9.677, 1.254, 15.845], [10.585, 2.078, 14.144], [10.012, 7.251, 17.644], [3.642, 8.81, 15.521]]}, "run_times": ["melt and quench of 2 cells with the learned potential PET-MAD, 64 runs (164 atoms): 2,145 to 4,724 s each on 4 vCPUs (AMD EPYC, Intel Xeon).", "r²SCAN relaxation, 127 runs (164 atoms): 98 to 1,416 s each on 16 vCPUs (AMD EPYC, Intel Xeon).", "HSE06 single point, 4 runs (164 atoms): 370 to 740 s each on 16 vCPUs (AMD EPYC, Intel Xeon)."]}